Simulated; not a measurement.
{"formula": "BaRuZn2In", "space_group": "P4/mmm", "property": "orbital make-up of the electronic states", "method": {"name": "r²SCAN, with Löwdin's projections of the states", "program": "our DFT code", "known_error": "In our tests on 61 crystals, our DFT code and VASP agreed within 0.05 eV on a centre and 1 point on a share nine times in ten, but another choice of orbitals often changes a share by 10 to 60% of itself, and typically moves a centre by 0.1 eV, or by 0.3 for an early metal's d and 0.7 for a metal's p."}, "notes": ["Our DFT code projects the states on free atoms' orbitals, made orthogonal by Löwdin's method, and our own script averages over energy, so counts and shares are approximate.", "A shell's centre is the mean energy of the middle 80% of its filled states, over all its element's atoms, and its marks are the means around their 10% and 90% points. Its count includes its share of the bonds, so a formally empty shell has one too.", "In our tests against measurement (in arXiv:1505.05245 and arXiv:2007.11150), r²SCAN put the d states of Zn and Cd 1.6 to 3.2 eV too high.", "Energies are from the Fermi level, and states are counted down to −12 eV, or −17 for Ba 5p, Zn 3d, In 5s and In 5p. A shell may have gaps between its marks, so its centre is a mean and needn't be a level. Weight in a distant band can pull a mark far out, and the centre too.", "Densities of states are of both spins, and are converged to about 5%, except beside narrow peaks and in dips. Those at the Fermi level are averaged over about 0.1 eV, so beside a steep edge they take in its tail.", "The rest of the states lies in shells that aren't named, such as most elements' outer s, or in no orbital, as between the atoms. Most metals' empty p shells aren't projected on, so their neighbours' counts and shares take in part of that weight.", "The empty d shell of Ba is projected on for the shares, and not for the counts.", "The d shell of Ba is wide enough to take in part of the neighbours' states, so its weight at the Fermi level can be too high.", "These states are calculated without spin–orbit coupling, which would split Ba 5p and In 5p."], "values": {"filled_shells": {"Ba 5p": {"electrons_per_atom": 6.0, "centre_eV": -14.06, "lower_mark_eV": -14.3, "upper_mark_eV": -13.9}, "Ru 4d": {"electrons_per_atom": 7.9, "centre_eV": -1.74, "lower_mark_eV": -3.6, "upper_mark_eV": -0.9}, "Zn 3d": {"electrons_per_atom": 10.0, "centre_eV": -6.75, "lower_mark_eV": -6.9, "upper_mark_eV": -6.6}, "In 5s": {"electrons_per_atom": 1.5, "centre_eV": -5.3, "lower_mark_eV": -6.8, "upper_mark_eV": -3.2}, "In 5p": {"electrons_per_atom": 2.6, "centre_eV": -2.0, "lower_mark_eV": -5.6, "upper_mark_eV": -0.3}}, "states_at_the_fermi_level_per_eV_per_atom": 0.37, "mean_states_per_eV_per_atom_in_ranges_from_the_fermi_level": {"−1.5 to 0 eV": 0.71, "−0.3 to 0 eV": 0.48, "0 to 0.3 eV": 0.33, "0 to 1.5 eV": 0.41}, "shares_at_the_fermi_level_percent": {"In 5p": 28, "Ru 4d": 26, "Ba 5d": 20, "Zn 3d": 1, "In 5s": 1, "the rest": 24}, "states_at_the_fermi_level_per_eV_per_atom_of_its_element": {"Ba 5d": 0.37, "Ru 4d": 0.48, "Zn 3d": 0.01, "In 5s": 0.016, "In 5p": 0.52}}, "structure": {"cell": {"a": 4.946, "c": 5.081}, "sites": [["Ba", "1a", 0, 0, 0], ["Ru", "1d", 0.5, 0.5, 0.5], ["Zn", "2e", 0, 0.5, 0.5], ["In", "1c", 0.5, 0.5, 0]], "relaxed_in": "r²SCAN", "starting_structure": "a calculated one from the Alexandria database"}, "ground_state": {"method": "r²SCAN", "program": "our DFT code", "energy_above_hull_meV_per_atom": 88, "magnetic_order": "none"}, "notes_on_the_results": {"notes": ["Within 1.5 eV of the Fermi level the density of states, per eV and atom and averaged over about 0.1 eV, is highest (1.43) at the lower end of that range. Within 1.5 eV of the Fermi level it is lowest (0.23) at +1.35 eV."]}, "run_times": {"this_property": ["Our DFT code, r²SCAN single point with density of states, 2 runs (5 atoms, 7×7×7 k-mesh, 13×13×13 k-mesh for the density of states): 25 to 34 s each on 4 vCPUs.", "Of these, the runs added for the analysis of the shells (methods run: r²SCAN) used 1.7 vCPU-minutes.", "Of these, the runs added for the analysis of the Fermi level (methods run: r²SCAN) used 2.3 vCPU-minutes.", "A calculation may also rest on runs that weren't added for it."]}}